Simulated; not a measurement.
{"material": "amorphous Hf₃₁Ti₂₇Zr₂₇Y₁₅ oxide", "nominal_atomic_percent": {"Hf": 10.6, "O": 65.81, "Ti": 9.23, "Y": 5.13, "Zr": 9.23}, "how_its_cells_were_made": "The learned potential PET-MAD-S 1.6 cooled 6 melts of about 100 atoms (starting temperature 4400 to 4500 K) at 97 to 99 K/ps, with its pressure corrected to DFT's, to 45% of their starting temperature, and then to 300 K in a few ps. VASP, in r²SCAN+rVV10 without spin, then relaxed each glass's atoms and volume at 0 K. Springs kept the hot anions from pairing. So fast a quench leaves more disorder than a real glass has, and the composition may really crystallise or unmix.", "cell": "Number 1 of 6. One cell's values scatter about the glass's.", "atoms_in_the_cell": {"Hf": 11, "O": 67, "Ti": 9, "Y": 6, "Zr": 9}, "structure": {"method": "A learned potential's quench, last relaxed in r²SCAN+rVV10 by our DFT code.", "cubic_cell_side_angstrom": 10.778, "positions_angstrom": {"Hf": [[5.55, 2.41, 7.74], [8.24, 0.03, 7.56], [0.33, 0.6, 5.72], [9.6, 2.7, 3.29], [2.08, 6.06, 7.22], [4.9, 6.62, 5.79], [0.27, 0.21, 9.19], [2.84, 10.01, 0.66], [2.92, 1.94, 2.35], [8.77, 4.96, 0.18], [10.73, 3.32, 8.04]], "O": [[0.03, 4.27, 3.93], [5.68, 6.57, 10.37], [8.7, 5.66, 2.35], [10.12, 0.87, 3.92], [6.94, 1.41, 6.35], [10.38, 8.67, 0.78], [7.06, 3.89, 0.33], [1.62, 9.72, 9.86], [6.78, 9.96, 4.21], [9.55, 3.29, 1.36], [4.05, 5.34, 7.18], [9.04, 7.58, 7.1], [6.07, 6.85, 7.55], [8.5, 3.61, 4.73], [3.17, 3.33, 3.75], [3.76, 6.37, 4.19], [6.21, 7.36, 4.31], [1.04, 9.43, 4.91], [4.43, 10.77, 6.85], [9.47, 8.47, 3.2], [0.91, 2.43, 6.35], [3.93, 0.19, 2.22], [3.21, 6.92, 9.1], [7.6, 1.99, 2.89], [8.27, 7.23, 0.5], [6.88, 9.6, 6.7], [10.27, 0.84, 0.24], [2.29, 1.32, 0.42], [0.5, 6.57, 5.65], [8.52, 6.27, 4.91], [6.11, 0.87, 0.63], [9.57, 4.59, 6.9], [6.38, 5.08, 5.37], [4.7, 1.55, 9.42], [6.11, 4.24, 2.99], [5.79, 8.98, 1.71], [0.86, 2.34, 2.3], [1.12, 2.09, 9.24], [0.86, 7.61, 8.16], [9.45, 9.82, 8.85], [0.84, 6.6, 2.33], [3.04, 8.14, 1.26], [4.95, 2.93, 5.88], [2.11, 4.66, 5.73], [7.15, 1.08, 8.96], [10.5, 6.12, 0.1], [3.28, 7.72, 6.55], [1.29, 4.74, 8.48], [1.67, 3.95, 0.29], [6.56, 4.06, 8.02], [9.65, 3.37, 9.78], [8.23, 10.66, 1.67], [1.45, 10.24, 2.29], [1.14, 10.28, 7.33], [9.5, 10.01, 6.02], [6.88, 9.22, 9.87], [3.56, 5.69, 1.72], [8.41, 5.81, 9.13], [6.13, 6.45, 1.99], [9.86, 1.33, 7.6], [5.38, 1.22, 4.13], [4.23, 9.79, 9.94], [3.42, 2.76, 7.79], [4.15, 2.96, 1.15], [4.27, 4.5, 9.87], [3.88, 9.03, 4.02], [2.29, 0.96, 4.65]], "Ti": [[2.42, 10.03, 3.88], [6.62, 7.95, 0.37], [7.1, 5.77, 3.52], [5.79, 0.03, 5.66], [9.98, 7.15, 1.89], [9.96, 5.21, 5.21], [0.44, 2.61, 0.5], [5.78, 0.03, 9.9], [4.75, 5.98, 8.83]], "Y": [[9.59, 7.68, 9.46], [2.07, 5.2, 3.55], [8.03, 8.49, 5.07], [8.09, 1.82, 0.32], [3.07, 9.26, 8.06], [1.98, 6.24, 0.22]], "Zr": [[0.05, 8.38, 6.53], [3.09, 2.79, 9.84], [4.43, 7.53, 2.64], [10.05, 10.13, 2.13], [5.27, 4.67, 1.02], [6.53, 2.98, 4.53], [7.67, 5.59, 7.28], [2.9, 2.83, 5.77], [6.25, 0.16, 2.57]]}}, "density": {"method": "The volume that VASP's r²SCAN+rVV10 gave after the learned potential's quench.", "known_error": "It was 4% from the measured density (root mean square) in 45 oxide glasses and dense films.", "g_per_cm3": 6.39}, "thermal_conductivity": {"method": "Calculated by the harmonic theory of Allen and Feldman, in r²SCAN+rVV10 without spin, by our plane-wave PAW DFT code. That relaxed the cell's atoms again at its volume, to 0.003 eV/Å, and found its force constants by perturbation theory, at 500 eV and Γ. They were interpolated to 4×4×4 wavevectors, with the long-ranged forces of the Born charges. A mode's diffusivity sums its couplings to the others by the heat flux, and we gave that sum's delta function a Gaussian's standard deviation of 1.1 meV, which is four spacings of the lower half of the modes. The modes have Bose–Einstein statistics, and the structure is frozen at every temperature. Anharmonicity, the long free paths of sound waves, any electrons' heat and a film's interfaces are left out.", "known_error": "It usually reads low, and it failed its check on films. For about 55 bulk oxide glasses at room temperature, it gave a median 0.8 of the measured value, and 0.65 to 1.1 for eight in ten. About a quarter of those were measured as diffusivities, which we multiplied by our own heat capacities. For 19 oxide and nitride films the median was 0.8 too, but that range was 0.5 to 1.6, and it predicted the changes between one laboratory's films no better than assuming none. In–Zn and In–Ga–Zn oxides read 0.45 to 0.75, and no oxide of Hf or Zr could be checked. Other temperatures are nearly unchecked, and the cold values can be much lower still, as Si₃N₄'s was at 100 K.", "at_300_k_w_per_m_k": 0.939, "along_x_y_and_z_at_300_k_w_per_m_k": [0.923, 0.918, 0.976], "by_temperature_w_per_m_k": {"100 K": 0.443, "150 K": 0.632, "200 K": 0.77, "250 K": 0.869, "300 K": 0.939, "400 K": 1.03, "500 K": 1.08, "600 K": 1.11}}, "dielectric_response": {"method": "Perturbation theory in r²SCAN+rVV10 by our DFT code, on a shifted 2×2×2 mesh, with the ions' part from the harmonic modes at Γ. One soft mode can dominate that part in a cell.", "known_error": "These weren't themselves checked against measurements. In 356 oxide cells both constants were a median 2% above those of a method in VASP, whose static constant erred by about 25% against measured oxides. That one was 1.6 to 1.8 times too high for five of nine films with much La or Zr, and only 0.4 to 0.6 of the four highest measured constants, those of Nb₂O₅, SrTa₂O₆, LaLuO₃ and a bismuth borate.", "electronic_dielectric_constant": 4.64, "static_dielectric_constant": 23.0, "mean_born_charges_e": {"Hf": 5.06, "O": -2.53, "Ti": 4.6, "Y": 4.09, "Zr": 5.32}}, "run_times": ["r²SCAN+rVV10 relaxation, perturbation theory with a field and Allen–Feldman sums in our DFT code (102 atoms): 719 s on 16 vCPUs (AMD EPYC)."]}